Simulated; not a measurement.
{"formula": "LiNbOsGe", "space_group": "F-43m", "property": "orbital make-up of the electronic states", "method": {"name": "r²SCAN, with Löwdin's projections of the states", "program": "our DFT code", "known_error": "In our tests on 61 crystals, our DFT code and VASP agreed within 0.05 eV on a centre and 1 point on a share nine times in ten, but another choice of orbitals often changes a share by 10 to 60% of itself, and typically moves a centre by 0.1 eV, or by 0.3 for an early metal's d and 0.7 for a metal's p."}, "notes": ["Our DFT code projects the states on free atoms' orbitals, made orthogonal by Löwdin's method, and our own script averages over energy, so counts and shares are approximate.", "A shell's centre is the mean energy of the middle 80% of its filled states, over all its element's atoms, and its marks are the means around their 10% and 90% points. Its count includes its share of the bonds, so a formally empty shell has one too.", "Energies are from the valence-band top, and states are counted down to −12 eV, or −17 for Nb 4d, Ge 4s and Ge 4p. A shell may have gaps between its marks, so its centre is a mean and needn't be a level. Weight in a distant band can pull a mark far out, and the centre too.", "The shares of the highest filled and the lowest empty state are means over any states that are degenerate with them. Those within 0.3 eV can differ, since a flatter band nearby can outweigh that state.", "The rest of the states lies in shells that aren't named, such as most elements' outer s, or in no orbital, as between the atoms. Most metals' empty p shells aren't projected on, so their neighbours' counts and shares take in part of that weight.", "These states are calculated without spin–orbit coupling, which would split Os 5d.", "The remaining notes are on the crystal's structure and ground state.", "In an intermetallic compound, boride, carbide or silicide of a transition metal, the gap in r²SCAN can be too wide as well as too narrow."], "structure": {"cell": {"a": 6.117}, "sites": [["Li", "4a", 0, 0, 0], ["Nb", "4c", 0.25, 0.25, 0.25], ["Os", "4b", 0.5, 0.5, 0.5], ["Ge", "4d", 0.75, 0.75, 0.75]], "relaxed_in": "r²SCAN", "starting_structure": "a calculated one from the Alexandria database"}, "values": {"filled_shells": {"Nb 4d": {"electrons_per_atom": 4.3, "centre_eV": -2.53, "lower_mark_eV": -5.5, "upper_mark_eV": -0.9}, "Os 5d": {"electrons_per_atom": 7.1, "centre_eV": -2.76, "lower_mark_eV": -4.8, "upper_mark_eV": -1.1}, "Ge 4s": {"electrons_per_atom": 1.3, "centre_eV": -9.65, "lower_mark_eV": -10.4, "upper_mark_eV": -5.8}, "Ge 4p": {"electrons_per_atom": 3.1, "centre_eV": -3.79, "lower_mark_eV": -5.7, "upper_mark_eV": -1.0}}, "shares_within_0.3_eV_of_the_valence_band_top_percent": {"Os 5d": 46, "Nb 4d": 30, "Ge 4p": 14, "the rest": 10}, "shares_within_0.3_eV_of_the_conduction_band_bottom_percent": {"Nb 4d": 91, "Ge 4p": 3, "Os 5d": 3, "the rest": 3}, "shares_of_the_highest_filled_state_percent": {"Os 5d": 49, "Nb 4d": 28, "Ge 4p": 12, "the rest": 11}, "shares_of_the_lowest_empty_state_percent": {"Nb 4d": 98, "the rest": 2}}, "ground_state": {"method": "r²SCAN", "program": "our DFT code", "energy_above_hull_meV_per_atom": 0, "magnetic_order": "none"}, "run_times": {"this_property": ["Our DFT code, r²SCAN single point with density of states (4 atoms, 8×8×8 k-mesh, 16×16×16 k-mesh for the density of states): 18 s on 4 vCPUs (Intel Xeon)."]}}